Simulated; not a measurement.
{"formula": "ZrTi3Te8", "space_group": "R-3m", "property": "band gap", "method": {"name": "HSE06, without phonons or spin–orbit coupling, but for the values that name the coupling", "program": "dft", "known_error": "In our tests HSE06 closed several narrow gaps, of up to 0.3 eV, and an optical one of 0.75 eV. A zero can also be false where the real crystal has a lower symmetry."}, "notes": ["The calculation keeps the crystal's symmetry, so it could miss a gap that needs orbitals or charges to order, or atoms to pair."], "values": {"band_gap_eV": 0.0, "band_gap_with_spin_orbit_eV": 0.0}, "structure": {"cell": {"a": 7.647, "c": 20.774}, "sites": [["Zr", "3a", 0, 0, 0], ["Ti", "9e", 0.5, 0, 0], ["Te", "6c", 0, 0, 0.2521], ["Te", "18h", 0.1614, 0.8386, 0.5828]], "relaxed_in": "r²SCAN+rVV10", "starting_structure": "a calculated one from the Alexandria database"}, "ground_state": {"method": "r²SCAN+rVV10", "program": "dft", "energy_above_hull_meV_per_atom": 24, "band_gap_eV": 0.0, "band_gap_with_spin_orbit_eV": 0.0, "magnetic_order": "none"}, "notes_on_the_results": {"notes": ["When HSE06 is made self-consistent with spin–orbit coupling, there is still no gap."]}, "run_times": {"this_property": ["HSE06 single point with band energies (12 atoms, 50 k-points, bands at 6 k-points): 83 s on 16 vCPUs (Intel Xeon).", "HSE06 single point (12 atoms, 50 k-points): 27 s on 16 vCPUs (Intel Xeon).", "r²SCAN+SOC single point with band energies (12 atoms, 108 k-points, with a search for the band edges over many further k-points): 44 s on 16 vCPUs (Intel Xeon).", "HSE06+SOC single point with band energies (12 atoms, 50 k-points, bands at 1 k-point): 6.3 min on 32 vCPUs (Intel Xeon).", "r²SCAN single point, 2 runs (12 atoms): 10 s (3×3×3 k-mesh) and 41 s (320 k-points) on 4 vCPUs (Intel Xeon).", "r²SCAN single point with band energies (12 atoms, 5×5×5 k-mesh, bands at 90 k-points): 29 s on 16 vCPUs (Intel Xeon).", "Together these used 4.2 vCPU-hours."]}}